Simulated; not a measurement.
{"formula": "GaIrSe3", "space_group": "Pnma", "property": "refractive index and optical absorption", "method": {"name": "r²SCAN by independent particles, moved to HSE06's gap, without excitons, local fields, phonons or spin–orbit coupling", "program": "dft", "known_error": "In our tests on 54 crystals with direct gaps over 1.2 eV, it missed the refractive index measured below the gap by 3% on average, while Abbe numbers were about a quarter too high, and absorption near the edge was often only half the measured."}, "notes": ["If p, d or f levels of Ir form a band edge, spin–orbit coupling mixes them, which can brighten a weak or forbidden transition, though not one that parity forbids, and can shrink the spread between polarisations.", "The onsets share the error of HSE06's gap. In our tests on nine compounds of Pd, Pt or Ir without moments, none an oxide, fluoride or chloride, HSE06 missed the measured gap by 0.3 eV on average, either way.", "The remaining notes are on the crystal's structure and ground state.", "The gap in r²SCAN is typically 20 to 30% too narrow, by our tests."], "caution": "Some of these results are doubtful; see the notes after them.", "structure": {"cell": {"a": 10.218, "b": 3.805, "c": 12.641}, "sites": [["Ga", "4c", 0.2481, 0.25, 0.2077], ["Ir", "4c", 0.4035, 0.25, 0.8945], ["Se", "4c", 0.2605, 0.25, 0.3979], ["Se", "4c", 0.3981, 0.25, 0.6947], ["Se", "4c", 0.4392, 0.25, 0.0905]], "relaxed_in": "r²SCAN", "starting_structure": "a guess, made by putting other elements into another crystal's structure, and relaxing or resizing it with learned potentials"}, "values": {"refractive_index_at_long_wavelengths": 2.86, "electronic_permittivity": 8.2, "refractive_index_at_589_nm": 3.2, "refractive_index_at_589_nm_by_polarisation": {"along a": 3.09, "along b": 3.34, "along c": 3.18}, "birefringence_at_long_wavelengths": 0.217, "birefringence_at_589_nm": 0.25, "abbe_number": null, "onset_of_direct_absorption_at_1_per_μm_eV": 2.6, "onset_above_band_gap_eV": 0.25, "onset_of_direct_absorption_at_10_per_μm_eV": 2.77, "direct_absorption_at_589_nm_per_μm": 0, "efficiency_of_an_ideal_solar_cell_0.5_μm_thick_by_direct_absorption_percent": 11.5}, "ground_state": {"method": "r²SCAN", "program": "dft", "energy_above_hull_meV_per_atom": 0, "magnetic_order": "none"}, "notes_on_the_results": {"notes": ["Every transition is moved up by 0.73 eV, which makes the least direct gap 2.36 eV, as in HSE06. That is also its band gap, to within 0.02 eV.", "The transition across r²SCAN's least direct gap, at Γ, is weak: its Kane energy 2|p|²/m is 0.32 eV, as a mean over polarisations (0.95 along a, 0.00 along b and 0.00 along c). The first transition at that point whose mean Kane energy is 1 eV or more lies 0.31 eV higher.", "Some polarisation reaches 1 per μm at 2.38 eV, and at 2.62 eV all of them do, a spread of 0.24 eV. By axis, it is first reached at 2.38 eV along a, 2.62 eV along b and 2.62 eV along c.", "Up to 9 eV, the mean ε₂, smoothed by 0.1 eV, has peaks of 11 at 3.7 eV, 10 at 4.4 eV, 9.3 at 5.7 eV and 7.0 at 7.7 eV.", "The mean index rises by 0.4406 from 656 to 486 nm, for an Abbe number of 5.0, which doesn't count, since the crystal absorbs at or near those wavelengths.", "Sunlight (AM1.5G) offers 8.2 mA/cm² above the band gap of 2.35 eV, of which a film 500 nm thick on a mirror, with no reflection at its front, absorbs 6.1. With only the radiative loss of a perfect absorber with that gap, a film's efficiency would be 11.5%.", "Spin–orbit coupling, which is left out, narrows the least direct gap by 0.11 eV, and may move the onsets by as much."]}, "run_times": {"this_property": ["HSE06 single point with band energies (20 atoms, 24 k-points, bands at 9 k-points): 52 s on 32 vCPUs (AMD EPYC).", "r²SCAN single point with independent-particle optics (20 atoms, 40 k-points, 20-point k-mesh for the optics, 266 bands, k·p interpolation between the k-points): 3.1 min on 4 vCPUs (AMD EPYC).", "r²SCAN single point with independent-particle optics (20 atoms, 40 k-points, 1 k-point for the optics, 55 empty bands): 53 s on 4 vCPUs (AMD EPYC).", "Together these used 44 vCPU-minutes."]}}